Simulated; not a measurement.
{"material": "amorphous SiO₂/largely crystalline HfO₂ with an oxide layer of 50% Lu and 50% Pm", "family": "dipole layers between amorphous silica and largely crystalline hafnia", "design": {"dopant": "Lu", "codopant": "Pm", "share": 50}, "added_cations_1e14_per_cm2": {"Lu": 3.63, "Pm": 3.63}, "method": "Learned potentials made this structure. NEP89 quenched the two films, and PET-MAD relaxed them, and then, with every mass set to 25 u, melted the middle of the stack at 5000 K, held it at 3200 K for 4.5 ps, cooled it to 1400 K in 9 ps and then to 100 K, and relaxed it. r²SCAN in our DFT code at 500 eV (PAW, Γ point, dipole correction) then relaxed it for up to 12 steps, towards 0.12 eV/Å. Atoms tagged 0 stayed where the potentials put them, and those tagged 2 moved as one body. The undoped stacks' and crystalline oxides' values were calculated beforehand in our DFT code, with the same PAW files. A threshold shift is the vacuum step of a blank, which is the same stack with a layer of HfO₂, less this stack's. The learned potential is poor for open 4f shells, so it melted La in place of Pm, and only the DFT relaxation tells the two apart. There Pm is trivalent, with its 4f electrons held in the core, so their levels are left out of the gap.", "check_against_measurements": "This method missed its check: for six elements, differences between mean shifts were 0.32 V off, where 0.25 was allowed and predicting no change gives 0.44. That supports a large change's direction, and not its size. The other quantities are unchecked. No measured shift was compared for Lu. No measured shift was compared for Pm.", "limits": "There is no silicon channel, gate metal or fixed charge, and the layer was put at the interface by hand. The potentials have no explicit long-range electrostatics. PET-MAD's energies favour large dipoles more than r²SCAN's do, so it probably exaggerates differences between layers. The slab's free faces can set its gap. The melt's height is fixed by an assumed volume for each oxide, which the added thickness mostly repeats.", "note": "This is one small glass. Its step scatters from glass to glass by 0.6 to 1.2 V, depending on the layer, so only the mean of many is a prediction. A state's shares are as our DFT code divides it among the atoms, and another division would give other shares.", "caution": "Some of these results are doubtful; see the notes after them.", "zero_of_the_shifts": "The blank only adds HfO₂ to HfO₂, which should shift nothing, yet its vacuum step lies 0.26 ± 0.05 V from that of the stack with no layer, for an unknown cause. So the zero of these shifts is unsure by about that much, and those from the blank were mostly more negative than the measured ones.", "threshold_shift_of_all_cells_V": {"mean": -0.48, "standard_error": 0.073, "cells": 127, "mean_from_the_stack_with_no_layer": -0.215}, "r2SCAN": {"vacuum_step_hafnia_less_silica_eV": -0.879, "slab_gap_eV": 3.635, "highest_filled_state_shares": {"O": 0.96, "Si": 0.0, "Hf": 0.04, "Lu": 0.0, "Pm": 0.0}, "lowest_empty_state_shares": {"O": 0.49, "Si": 0.03, "Hf": 0.15, "Lu": 0.07, "Pm": 0.26}, "threshold_shift_V": -0.811, "largest_force_left_eV_per_angstrom": 0.061, "dopants": {"Lu": {"effective_coordination_number": 4.99, "oxygen_bond_angstrom": 2.178, "share_of_its_oxygens_on_Si": 0.44, "share_of_its_oxygens_on_Hf": 0.78}, "Pm": {"effective_coordination_number": 5.03, "oxygen_bond_angstrom": 2.357, "share_of_its_oxygens_on_Si": 0.58, "share_of_its_oxygens_on_Hf": 0.68}}, "Si_O_Si_bridges": 37, "oxygens_on_one_Si": 22, "O_O_bonds": 0}, "structure_from_the_learned_potentials": {"cell_angstrom": [10.5, 10.5, 29.0], "elements": "O O O O O O O O O Si O O Si Si O Si Si Si O O O O O O O Si O O O O O Si O O O O O O O O O O Si Si Si O Si O O O Si O O O Si Si O O Si Si Si O Si O Si Si O O Si O Si Si O Hf O O O O O O O Hf Hf O O O Hf Hf O Hf O O O Hf Hf O Hf O O O Hf O O O O O O Hf O O O O Hf O O Hf O Hf Hf O O O O Hf O Hf O O O O O Hf O Hf Hf O Hf Hf O Hf O Hf O O O O Lu Pm Pm O Pm Lu O O O Lu O O Pm O O O O Lu", "tags": "10010001001010111010110111011000110111100011001000000010111011111011000022212112122111212112221111111212121121222111112212211211122222122122212211111111111111111111", "positions_angstrom": [[1.219, 0.954, 10.029], [7.977, 2.748, 6.746], [0.426, 9.484, 7.329], [3.395, 8.739, 12.668], [2.584, 2.646, 5.619], [4.185, 0.449, 6.08], [9.515, 9.741, 5.142], [1.425, 5.715, 9.613], [2.039, 4.202, 7.645], [7.746, 1.691, 7.942], [1.388, 8.952, 10.999], [6.371, 1.012, 7.485], [2.649, 1.224, 9.32], [0.568, 9.525, 5.702], [7.631, 3.353, 11.906], [5.401, 5.403, 9.506], [2.711, 8.079, 11.329], [9.56, 9.828, 8.116], [9.753, 9.608, 9.743], [1.297, 8.131, 5.205], [8.79, 5.979, 10.005], [3.732, 0.12, 9.695], [8.597, 4.931, 5.505], [9.854, 7.328, 12.002], [7.557, 2.14, 9.511], [3.876, 9.873, 16.206], [0.085, 3.268, 6.117], [5.474, 2.003, 11.225], [6.029, 6.751, 10.018], [8.351, 9.051, 7.361], [9.152, 0.88, 7.946], [5.559, 10.349, 6.738], [2.601, 9.388, 17.145], [6.071, 3.87, 14.239], [2.138, 6.81, 7.381], [4.405, 8.593, 15.225], [0.037, 0.295, 12.205], [3.438, 3.308, 12.467], [7.526, 9.068, 16.32], [9.245, 4.48, 8.089], [2.243, 1.184, 7.771], [7.773, 6.522, 7.456], [7.39, 4.23, 13.259], [7.534, 0.082, 13.265], [9.147, 3.828, 6.58], [1.614, 5.299, 5.322], [4.901, 3.229, 18.405], [8.038, 7.598, 5.119], [1.598, 0.23, 5.369], [6.657, 4.666, 8.716], [1.607, 3.85, 6.127], [4.051, 5.562, 8.639], [10.165, 6.702, 6.485], [6.602, 9.758, 5.598], [7.088, 2.039, 11.053], [1.216, 6.734, 6.046], [3.872, 6.435, 13.78], [6.038, 9.482, 10.456], [4.75, 9.345, 9.553], [2.69, 1.112, 6.202], [4.262, 3.062, 11.076], [3.718, 8.125, 10.081], [0.45, 10.25, 10.748], [7.839, 8.991, 13.17], [3.398, 7.986, 14.1], [8.066, 5.465, 8.636], [4.926, 4.499, 10.783], [7.778, 0.778, 11.791], [8.619, 6.443, 6.083], [5.19, 9.317, 7.97], [2.451, 5.576, 8.393], [8.099, 9.102, 5.749], [5.601, 3.938, 22.063], [4.132, 7.438, 23.451], [2.836, 2.191, 23.826], [2.015, 6.502, 17.578], [5.278, 9.188, 23.876], [7.498, 7.456, 18.311], [8.648, 3.829, 14.275], [8.131, 3.94, 21.873], [6.766, 5.613, 20.199], [6.718, 5.688, 22.354], [1.467, 2.191, 22.351], [4.903, 7.912, 18.722], [10.316, 9.691, 16.287], [2.037, 9.175, 20.09], [1.468, 9.19, 22.348], [8.139, 3.591, 16.354], [0.029, 2.188, 23.877], [1.073, 8.111, 16.632], [8.182, 0.189, 18.28], [2.837, 9.193, 23.823], [2.835, 5.694, 23.825], [4.131, 0.438, 23.453], [8.028, 4.118, 19.749], [9.696, 2.237, 16.076], [0.468, 5.38, 18.662], [6.18, 0.572, 13.896], [1.602, 5.842, 20.191], [4.521, 2.002, 19.324], [2.978, 4.659, 16.818], [2.881, 7.44, 21.866], [9.135, 4.241, 17.981], [5.276, 5.687, 23.876], [7.773, 2.193, 20.179], [8.086, 5.691, 23.83], [4.29, 3.016, 16.859], [6.426, 9.258, 18.32], [0.351, 3.941, 22.064], [9.437, 5.665, 20.054], [0.352, 7.44, 22.063], [0.03, 9.19, 23.876], [9.382, 7.44, 23.456], [9.772, 9.218, 20.095], [4.622, 5.825, 16.402], [0.109, 5.829, 11.046], [7.434, 5.724, 16.165], [8.728, 7.615, 19.953], [4.13, 3.937, 23.454], [8.132, 0.44, 21.872], [10.057, 7.264, 17.971], [8.088, 2.192, 23.831], [8.133, 7.439, 21.872], [9.176, 0.635, 20.019], [1.487, 3.898, 17.866], [6.719, 2.19, 22.356], [10.105, 7.188, 15.35], [2.197, 4.331, 14.929], [3.502, 0.618, 15.281], [2.881, 0.44, 21.867], [5.603, 0.44, 22.064], [9.384, 0.438, 23.455], [0.353, 0.44, 22.06], [1.467, 5.691, 22.35], [2.513, 4.932, 13.102], [5.278, 2.189, 23.881], [6.719, 9.189, 22.353], [8.68, 0.414, 16.348], [5.605, 7.439, 22.063], [9.381, 3.939, 23.458], [8.087, 9.192, 23.829], [8.548, 7.358, 16.532], [2.879, 3.94, 21.869], [0.029, 5.69, 23.878], [4.145, 4.67, 18.742], [3.232, 2.628, 9.902], [5.216, 1.896, 15.15], [10.258, 8.823, 13.596], [10.412, 2.35, 13.861], [7.025, 9.127, 20.22], [7.566, 7.905, 11.079], [2.992, 7.413, 19.689], [0.424, 1.534, 19.745], [8.833, 0.552, 14.22], [7.227, 5.811, 13.03], [5.775, 6.014, 18.226], [2.09, 6.636, 11.864], [7.118, 1.901, 16.238], [2.522, 0.688, 19.237], [1.913, 8.041, 14.738], [0.64, 4.422, 12.421], [6.504, 3.774, 18.181], [5.062, 10.309, 17.231], [5.792, 6.015, 14.699]]}, "structure_after_r2SCAN": {"cell_angstrom": [10.5, 10.5, 29.0], "elements": "O O O O O O O O O Si O O Si Si O Si Si Si O O O O O O O Si O O O O O Si O O O O O O O O O O Si Si Si O Si O O O Si O O O Si Si O O Si Si Si O Si O Si Si O O Si O Si Si O Hf O O O O O O O Hf Hf O O O Hf Hf O Hf O O O Hf Hf O Hf O O O Hf O O O O O O Hf O O O O Hf O O Hf O Hf Hf O O O O Hf O Hf O O O O O Hf O Hf Hf O Hf Hf O Hf O Hf O O O O Lu Pm Pm O Pm Lu O O O Lu O O Pm O O O O Lu", "tags": "10010001001010111010110111011000110111100011001000000010111011111011000022212112122111212112221111111212121121222111112212211211122222122122212211111111111111111111", "positions_angstrom": [[1.226, 1.004, 10.023], [7.977, 2.748, 6.746], [0.426, 9.484, 7.329], [3.446, 8.87, 12.583], [2.584, 2.646, 5.619], [4.185, 0.449, 6.08], [9.515, 9.741, 5.142], [1.426, 5.709, 9.618], [2.039, 4.202, 7.645], [7.746, 1.691, 7.942], [1.391, 9.041, 10.979], [6.371, 1.012, 7.485], [2.666, 1.252, 9.318], [0.568, 9.525, 5.702], [7.606, 3.463, 11.818], [5.408, 5.433, 9.49], [2.713, 8.178, 11.293], [9.56, 9.828, 8.116], [9.746, 9.637, 9.743], [1.297, 8.131, 5.205], [8.789, 6.025, 9.994], [3.782, 0.176, 9.694], [8.597, 4.931, 5.505], [9.826, 7.476, 11.957], [7.546, 2.183, 9.486], [3.852, 10.032, 16.162], [0.085, 3.268, 6.117], [5.445, 2.076, 11.215], [6.04, 6.785, 9.962], [8.351, 9.051, 7.361], [9.152, 0.88, 7.946], [5.559, 10.349, 6.738], [2.544, 9.573, 17.078], [5.951, 4.079, 14.057], [2.138, 6.81, 7.381], [4.33, 8.739, 15.178], [-0.01, 0.367, 12.183], [3.402, 3.381, 12.448], [7.486, 9.198, 16.211], [9.245, 4.48, 8.089], [2.243, 1.184, 7.771], [7.773, 6.522, 7.456], [7.285, 4.404, 13.118], [7.418, 0.108, 13.186], [9.147, 3.828, 6.58], [1.614, 5.299, 5.322], [4.928, 3.334, 18.312], [8.038, 7.598, 5.119], [1.598, 0.23, 5.369], [6.657, 4.666, 8.716], [1.607, 3.85, 6.127], [4.051, 5.562, 8.639], [10.165, 6.702, 6.485], [6.602, 9.758, 5.598], [7.046, 2.12, 11.011], [1.216, 6.734, 6.046], [3.8, 6.596, 13.743], [6.081, 9.475, 10.47], [4.787, 9.375, 9.56], [2.69, 1.112, 6.202], [4.23, 3.132, 11.066], [3.713, 8.174, 10.04], [0.43, 10.312, 10.733], [7.74, 9.023, 13.089], [3.339, 8.157, 14.026], [8.066, 5.465, 8.636], [4.918, 4.563, 10.789], [7.754, 0.892, 11.777], [8.619, 6.443, 6.083], [5.19, 9.317, 7.97], [2.451, 5.576, 8.393], [8.099, 9.102, 5.749], [5.723, 4.032, 21.968], [4.254, 7.533, 23.356], [2.958, 2.286, 23.731], [2.042, 6.656, 17.451], [5.4, 9.282, 23.781], [7.532, 7.585, 18.206], [8.524, 4.006, 14.143], [8.253, 4.034, 21.778], [6.874, 5.729, 20.096], [6.84, 5.782, 22.259], [1.589, 2.286, 22.256], [4.96, 8.008, 18.637], [10.24, 9.781, 16.13], [2.113, 9.261, 20.03], [1.591, 9.284, 22.254], [8.137, 3.736, 16.246], [0.152, 2.282, 23.782], [1.055, 8.258, 16.519], [8.217, 0.305, 18.175], [2.959, 9.287, 23.728], [2.957, 5.789, 23.73], [4.254, 0.532, 23.358], [8.104, 4.209, 19.647], [9.66, 2.362, 15.836], [0.525, 5.521, 18.558], [6.076, 0.622, 13.818], [1.67, 5.949, 20.08], [4.515, 2.097, 19.203], [3.018, 4.816, 16.757], [3.004, 7.534, 21.771], [9.174, 4.347, 17.848], [5.398, 5.782, 23.781], [7.881, 2.285, 20.068], [8.208, 5.785, 23.735], [4.34, 3.172, 16.755], [6.451, 9.38, 18.245], [0.473, 4.035, 21.969], [9.504, 5.756, 19.943], [0.474, 7.535, 21.968], [0.152, 9.284, 23.781], [9.504, 7.534, 23.361], [9.816, 9.29, 19.972], [4.669, 5.989, 16.332], [0.11, 5.953, 11.045], [7.436, 5.869, 16.053], [8.77, 7.694, 19.844], [4.252, 4.032, 23.359], [8.254, 0.534, 21.777], [10.073, 7.382, 17.842], [8.21, 2.286, 23.736], [8.255, 7.533, 21.777], [9.261, 0.71, 19.912], [1.524, 4.042, 17.769], [6.841, 2.284, 22.261], [10.087, 7.302, 15.226], [2.268, 4.544, 14.891], [3.506, 0.785, 15.246], [3.003, 0.535, 21.772], [5.726, 0.534, 21.969], [9.506, 0.533, 23.36], [0.475, 0.534, 21.965], [1.589, 5.786, 22.255], [2.486, 5.03, 13.054], [5.4, 2.283, 23.786], [6.842, 9.284, 22.258], [8.645, 0.56, 16.242], [5.728, 7.533, 21.968], [9.504, 4.034, 23.363], [8.209, 9.287, 23.734], [8.547, 7.509, 16.425], [3.001, 4.035, 21.774], [0.151, 5.784, 23.784], [4.206, 4.792, 18.667], [3.227, 2.677, 9.877], [5.175, 2.077, 15.001], [10.125, 8.96, 13.572], [10.084, 2.431, 13.58], [7.091, 9.231, 20.126], [7.549, 7.84, 11.105], [3.065, 7.51, 19.596], [0.524, 1.554, 19.576], [8.727, 0.565, 14.128], [7.154, 5.986, 12.848], [5.852, 6.119, 18.136], [2.067, 6.745, 11.826], [7.094, 2.057, 16.089], [2.596, 0.737, 19.174], [1.83, 8.294, 14.591], [0.587, 4.519, 12.404], [6.544, 3.861, 18.101], [5.026, 10.406, 17.22], [5.748, 6.236, 14.612]]}, "notes_on_the_results": {"known_limit": "Where our DFT code holds a lanthanide's 4f shell in the core, it uses pslibrary's PAW files with an added f projector. That projector was set by agreement with VASP, so a repeat in VASP isn't wholly independent. "}, "run_times": ["melt and quench of 2 cells with the learned potential PET-MAD, 64 runs (164 atoms): 2,799 to 5,466 s each on 4 vCPUs (AMD EPYC, Intel Xeon).", "r²SCAN relaxation in our DFT code, 128 runs (164 atoms): 192 to 1,588 s each on 16 vCPUs (AMD EPYC, Intel Xeon).", "HSE06 single point in our DFT code, 4 runs (164 atoms): 889 to 1,066 s each on 16 vCPUs (Intel Xeon)."]}